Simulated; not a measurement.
{"formula": "Na3Bi", "space_group": "P6_3/mmc", "property": "Bader charges", "method": {"name": "r²SCAN+rVV10, with Bader's analysis of the density", "program": "our DFT code", "known_error": "In our tests on over 100 crystals, our DFT code's and VASP's mean charges of an element differed by 0.01 e in the median, and by about 0.3 e at most, in perchlorates, where our DFT code's match a calculation with all the electrons."}, "notes": ["A Bader charge is not an oxidation state: in a salt it's usually smaller, and in an alloy it also counts how the atoms share the space.", "Our own script averages the atoms' charges, and gives any maximum of the density on a bond between two like atoms of a non-metal or metalloid to those atoms.", "The values leave out spin–orbit coupling.", "The remaining notes are on the crystal's structure and ground state.", "Without spin–orbit coupling, the gap in r²SCAN+rVV10 of a compound of Pb, Bi or Po can be far wider than the real one, as it is in PbTe and Bi₂Te₃.", "With spin–orbit coupling a gap in r²SCAN+rVV10 is usually too narrow, so it needn't be nearer the real one than the gap without."], "values": {"mean_charges_e": {"Na": 0.77, "Bi": -2.31}, "mean_basin_volumes_Å3": {"Na": 12.4, "Bi": 83.9}}, "structure": {"cell": {"a": 5.397, "c": 9.601}, "sites": [["Na", "2b", 0, 0, 0.25], ["Na", "4f", "1/3", "2/3", 0.5832], ["Bi", "2c", "1/3", "2/3", 0.25]], "relaxed_in": "r²SCAN+rVV10", "starting_structure": "a measured one from the Crystallography Open Database"}, "ground_state": {"method": "r²SCAN+rVV10", "program": "our DFT code", "energy_above_hull_meV_per_atom": 0, "magnetic_order": "none"}, "run_times": {"this_property": ["Our DFT code, r²SCAN+rVV10 single point with Bader charges (8 atoms, 196 k-points): 9 s on 4 vCPUs (AMD EPYC)."]}}